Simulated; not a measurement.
{"material": "amorphous SiO₂/largely crystalline HfO₂ with an oxide layer of 50% Ag and 50% Dy", "family": "dipole layers between amorphous silica and largely crystalline hafnia", "design": {"dopant": "Ag", "codopant": "Dy", "share": 50}, "added_cations_1e14_per_cm2": {"Ag": 3.63, "Dy": 3.63}, "method": "Learned potentials made this structure. NEP89 quenched the two films, and PET-MAD relaxed them, and then, with every mass set to 25 u, melted the middle of the stack at 5000 K, held it at 3200 K for 4.5 ps, cooled it to 1400 K in 9 ps and then to 100 K, and relaxed it. r²SCAN in our DFT code at 500 eV (PAW, Γ point, dipole correction) then relaxed it for up to 12 steps, towards 0.12 eV/Å. Atoms tagged 0 stayed where the potentials put them, and those tagged 2 moved as one body. The undoped stacks' and crystalline oxides' values were calculated beforehand in our DFT code, with the same PAW files. A threshold shift is the vacuum step of a blank, which is the same stack with a layer of HfO₂, less this stack's. The learned potential is poor for open 4f shells, so it melted Y in place of Dy, and only the DFT relaxation tells the two apart. There Dy is trivalent, with its 4f electrons held in the core, so their levels are left out of the gap.", "check_against_measurements": "This method missed its check: for six elements, differences between mean shifts were 0.32 V off, where 0.25 was allowed and predicting no change gives 0.44. That supports a large change's direction, and not its size. The other quantities are unchecked. No measured shift was compared for Ag. Measured with Dy alone, in other stacks: about −0.25 V from a 1 nm cap, of which an unknown share reached the interface (Van Elshocht et al., Journal of Vacuum Science and Technology B 27, 209, 2009).", "limits": "There is no silicon channel, gate metal or fixed charge, and the layer was put at the interface by hand. The potentials have no explicit long-range electrostatics. PET-MAD's energies favour large dipoles more than r²SCAN's do, so it probably exaggerates differences between layers. The slab's free faces can set its gap. The melt's height is fixed by an assumed volume for each oxide, which the added thickness mostly repeats.", "note": "This is one small glass. Its step scatters from glass to glass by 0.6 to 1.2 V, depending on the layer, so only the mean of many is a prediction. A state's shares are as our DFT code divides it among the atoms, and another division would give other shares.", "caution": "Some of these results are doubtful; see the notes after them.", "zero_of_the_shifts": "The blank only adds HfO₂ to HfO₂, which should shift nothing, yet its vacuum step lies 0.26 ± 0.05 V from that of the stack with no layer, for an unknown cause. So the zero of these shifts is unsure by about that much, and those from the blank were mostly more negative than the measured ones.", "threshold_shift_of_all_cells_V": {"mean": -0.834, "standard_error": 0.084, "cells": 120, "mean_from_the_stack_with_no_layer": -0.566}, "r2SCAN": {"vacuum_step_hafnia_less_silica_eV": 0.753, "slab_gap_eV": 2.422, "highest_filled_state_shares": {"Si": 0.0, "O": 0.54, "Hf": 0.01, "Ag": 0.44, "Dy": 0.01}, "lowest_empty_state_shares": {"Si": 0.02, "O": 0.4, "Hf": 0.04, "Ag": 0.48, "Dy": 0.06}, "threshold_shift_V": -2.281, "largest_force_left_eV_per_angstrom": 0.111, "dopants": {"Ag": {"effective_coordination_number": 2.95, "oxygen_bond_angstrom": 2.284, "share_of_its_oxygens_on_Si": 0.42, "share_of_its_oxygens_on_Hf": 0.75}, "Dy": {"effective_coordination_number": 5.26, "oxygen_bond_angstrom": 2.28, "share_of_its_oxygens_on_Si": 0.43, "share_of_its_oxygens_on_Hf": 0.7}}, "Si_O_Si_bridges": 44, "oxygens_on_one_Si": 8, "O_O_bonds": 0}, "structure_from_the_learned_potentials": {"cell_angstrom": [10.5, 10.5, 29.0], "elements": "Si O O O O O O O O O Si O Si O O Si Si Si O O O O Si O O O O O Si O O Si O O O Si Si O O O O O O O O Si O Si O O Si Si Si O Si Si Si Si O O Si O O Si O O O Si O O Si O O O Hf Hf Hf O O Hf Hf O O O O Hf O O O Hf O O Hf O O O Hf O O Hf Hf Hf O Hf O O O O Hf O Hf O O O Hf Hf O O O O Hf O Hf O Hf O O O O Hf O O O O O O O Hf O O O O Hf Hf Ag Ag Dy Dy O O O Dy O O O Ag O Dy O Ag", "tags": "1011111110001011000010010010010011111100010010001011111110001100110001112112111111112222111212121212212112212222211121222121221212221121112112221111111111111111", "positions_angstrom": [[6.766, 4.262, 11.427], [1.604, 3.578, 8.687], [9.071, 1.649, 9.576], [0.174, 3.23, 10.88], [7.11, 5.68, 12.102], [8.017, 9.813, 10.024], [6.609, 0.478, 12.071], [5.806, 4.604, 10.186], [5.396, 9.319, 10.568], [5.848, 6.997, 9.05], [1.526, 3.075, 7.154], [8.261, 9.441, 5.422], [9.323, 2.411, 10.945], [1.726, 1.472, 7.088], [9.496, 6.751, 12.302], [9.102, 8.899, 16.602], [8.939, 3.014, 6.069], [4.393, 4.19, 7.096], [9.164, 0.213, 7.546], [5.529, 4.785, 6.037], [4.843, 1.351, 10.314], [5.599, 0.946, 6.251], [9.341, 0.075, 5.928], [0.075, 9.558, 13.158], [7.541, 5.536, 7.607], [2.897, 3.779, 6.49], [4.14, 1.519, 12.815], [0.413, 10.182, 5.666], [8.28, 0.438, 8.866], [2.085, 7.062, 12.55], [4.138, 5.215, 8.328], [7.196, 8.347, 6.055], [1.504, 5.389, 10.541], [7.351, 8.295, 11.998], [0.442, 10.18, 10.511], [0.336, 0.182, 12.085], [1.568, 9.407, 9.576], [5.937, 3.073, 12.247], [1.435, 9.415, 7.906], [3.192, 10.084, 6.018], [8.231, 4.339, 5.365], [9.529, 1.309, 12.183], [5.116, 2.912, 7.791], [6.744, 0.899, 8.581], [8.258, 6.785, 9.921], [7.1, 5.345, 6.047], [7.702, 2.66, 7.092], [7.386, 6.855, 8.551], [2.882, 10.157, 10.168], [7.171, 6.848, 5.367], [1.539, 3.821, 10.281], [4.888, 5.826, 9.6], [2.656, 2.327, 12.655], [8.135, 3.463, 11.171], [4.42, 10.354, 9.799], [8.118, 6.876, 11.56], [6.876, 9.596, 11.166], [1.708, 10.411, 6.65], [7.702, 8.119, 7.584], [9.097, 1.572, 5.277], [5.415, 1.57, 11.792], [2.395, 3.102, 17.507], [4.488, 10.1, 8.247], [6.295, 1.896, 7.389], [1.671, 7.862, 9.996], [1.551, 1.162, 12.578], [5.653, 8.899, 6.072], [4.717, 10.113, 6.638], [10.487, 3.394, 6.58], [2.694, 3.126, 11.22], [2.273, 6.726, 10.992], [3.87, 6.448, 10.681], [4.723, 5.965, 23.723], [6.32, 2.538, 20.095], [9.364, 5.671, 16.741], [6.161, 9.468, 22.196], [1.825, 4.204, 15.786], [3.682, 2.991, 19.615], [4.182, 1.483, 15.851], [1.902, 0.712, 19.593], [4.12, 7.526, 19.57], [6.148, 9.217, 20.003], [9.105, 6.551, 18.547], [9.144, 3.645, 16.406], [2.281, 5.967, 23.672], [0.911, 2.467, 22.191], [9.973, 9.467, 23.723], [5.047, 0.718, 21.905], [6.255, 6.032, 20.104], [0.081, 2.544, 17.665], [0.456, 5.621, 15.244], [10.296, 7.717, 21.908], [7.456, 7.728, 19.295], [5.048, 7.716, 21.91], [9.068, 7.566, 15.532], [10.297, 4.218, 21.907], [4.27, 1.928, 17.787], [2.281, 2.467, 23.664], [5.365, 7.294, 18.081], [8.827, 4.216, 23.3], [6.164, 2.467, 22.201], [2.036, 4.353, 19.378], [9.973, 5.966, 23.723], [0.241, 7.818, 19.287], [3.683, 5.578, 19.611], [5.047, 4.216, 21.909], [2.322, 0.715, 21.709], [2.69, 3.33, 13.93], [0.912, 5.968, 22.197], [2.281, 9.471, 23.67], [3.575, 4.214, 23.297], [7.532, 2.47, 23.679], [7.575, 4.212, 21.716], [2.451, 7.89, 18.704], [5.317, 4.21, 19.698], [7.305, 3.082, 17.081], [7.574, 0.722, 21.716], [0.795, 0.73, 17.963], [7.574, 7.717, 21.715], [4.722, 9.466, 23.72], [3.575, 0.715, 23.294], [0.59, 2.396, 15.649], [6.161, 5.966, 22.199], [9.169, 10.288, 15.772], [3.576, 7.715, 23.298], [7.532, 9.47, 23.67], [9.007, 8.883, 19.762], [2.325, 4.218, 21.71], [3.595, 0.302, 18.698], [8.826, 7.716, 23.299], [9.975, 2.465, 23.72], [10.296, 0.716, 21.905], [0.928, 5.983, 20.069], [0.58, 4.638, 17.717], [4.722, 2.464, 23.723], [5.402, 3.894, 17.649], [6.228, 1.385, 17.72], [5.263, 6.042, 16.379], [7.532, 5.968, 23.672], [1.04, 9.53, 20.137], [7.318, 5.33, 16.78], [2.324, 7.716, 21.714], [0.912, 9.467, 22.195], [8.827, 0.716, 23.299], [7.02, 7.828, 14.652], [4.678, 9.843, 15.766], [0.246, 7.423, 13.815], [5.104, 2.966, 14.53], [8.698, 2.105, 18.318], [7.164, 2.361, 15.206], [5.467, 5.01, 14.645], [7.445, 0.557, 19.387], [0.023, 8.497, 17.35], [7.761, 8.86, 17.522], [4.994, 7.775, 15.348], [2.194, 9.475, 17.068], [3.342, 5.371, 16.244], [9.276, 1.597, 14.761], [0.964, 2.601, 19.88], [3.862, 6.383, 13.722]]}, "structure_after_r2SCAN": {"cell_angstrom": [10.5, 10.5, 29.0], "elements": "Si O O O O O O O O O Si O Si O O Si Si Si O O O O Si O O O O O Si O O Si O O O Si Si O O O O O O O O Si O Si O O Si Si Si O Si Si Si Si O O Si O O Si O O O Si O O Si O O O Hf Hf Hf O O Hf Hf O O O O Hf O O O Hf O O Hf O O O Hf O O Hf Hf Hf O Hf O O O O Hf O Hf O O O Hf Hf O O O O Hf O Hf O Hf O O O O Hf O O O O O O O Hf O O O O Hf Hf Ag Ag Dy Dy O O O Dy O O O Ag O Dy O Ag", "tags": "1011111110001011000010010010010011111100010010001011111110001100110001112112111111112222111212121212212112212222211121222121221212221121112112221111111111111111", "positions_angstrom": [[6.729, 4.247, 11.454], [1.604, 3.578, 8.687], [9.074, 1.676, 9.524], [0.127, 3.268, 10.874], [7.166, 5.673, 12.04], [8.032, 9.812, 10.009], [6.63, 0.458, 12.067], [5.774, 4.608, 10.204], [5.425, 9.285, 10.557], [5.848, 6.997, 9.05], [1.526, 3.075, 7.154], [8.261, 9.441, 5.422], [9.299, 2.411, 10.916], [1.726, 1.472, 7.088], [9.576, 6.708, 12.199], [8.939, 8.776, 16.318], [8.939, 3.014, 6.069], [4.393, 4.19, 7.096], [9.164, 0.213, 7.546], [5.529, 4.785, 6.037], [4.858, 1.307, 10.323], [5.599, 0.946, 6.251], [9.341, 0.075, 5.928], [-0.004, 9.474, 13.036], [7.541, 5.536, 7.607], [2.897, 3.779, 6.49], [4.114, 1.443, 12.784], [0.413, 10.182, 5.666], [8.28, 0.438, 8.866], [2.098, 7.084, 12.515], [4.138, 5.215, 8.328], [7.196, 8.347, 6.055], [1.552, 5.34, 10.567], [7.405, 8.275, 11.96], [0.404, 10.158, 10.418], [0.282, 0.112, 12.004], [1.558, 9.366, 9.562], [5.865, 3.071, 12.242], [1.435, 9.415, 7.906], [3.192, 10.084, 6.018], [8.231, 4.339, 5.365], [9.507, 1.272, 12.108], [5.116, 2.912, 7.791], [6.744, 0.899, 8.581], [8.296, 6.789, 9.875], [7.1, 5.345, 6.047], [7.702, 2.66, 7.092], [7.386, 6.855, 8.551], [2.892, 10.068, 10.169], [7.171, 6.848, 5.367], [1.525, 3.784, 10.28], [4.883, 5.831, 9.602], [2.63, 2.188, 12.536], [8.066, 3.395, 11.165], [4.428, 10.317, 9.813], [8.177, 6.858, 11.519], [6.898, 9.581, 11.16], [1.708, 10.411, 6.65], [7.702, 8.119, 7.584], [9.097, 1.572, 5.277], [5.416, 1.543, 11.816], [2.27, 2.982, 17.254], [4.488, 10.1, 8.247], [6.295, 1.896, 7.389], [1.617, 7.811, 9.945], [1.544, 1.023, 12.454], [5.653, 8.899, 6.072], [4.717, 10.113, 6.638], [10.487, 3.394, 6.58], [2.676, 2.975, 11.095], [2.256, 6.722, 10.968], [3.856, 6.502, 10.633], [4.627, 5.806, 23.365], [6.228, 2.408, 19.689], [9.232, 5.503, 16.485], [6.066, 9.309, 21.838], [1.683, 4.021, 15.551], [3.575, 2.813, 19.321], [4.014, 1.371, 15.634], [1.807, 0.54, 19.261], [3.923, 7.403, 19.242], [6.042, 9.06, 19.679], [9.003, 6.416, 18.258], [8.992, 3.467, 16.11], [2.186, 5.808, 23.314], [0.816, 2.308, 21.833], [9.878, 9.307, 23.365], [4.951, 0.558, 21.547], [6.173, 5.843, 19.753], [-0.015, 2.364, 17.404], [0.371, 5.518, 15.049], [10.2, 7.558, 21.55], [7.307, 7.548, 19.002], [4.952, 7.557, 21.552], [8.898, 7.418, 15.285], [10.202, 4.059, 21.549], [4.221, 1.694, 17.564], [2.186, 2.308, 23.306], [5.249, 7.178, 17.808], [8.732, 4.056, 22.942], [6.069, 2.307, 21.843], [1.918, 4.188, 19.09], [9.878, 5.807, 23.365], [0.109, 7.676, 18.964], [3.564, 5.435, 19.236], [4.952, 4.056, 21.551], [2.227, 0.555, 21.351], [2.574, 3.253, 13.732], [0.817, 5.808, 21.839], [2.186, 9.311, 23.312], [3.479, 4.055, 22.939], [7.437, 2.31, 23.321], [7.48, 4.053, 21.358], [2.295, 7.713, 18.301], [5.194, 4.058, 19.353], [7.184, 2.895, 16.895], [7.479, 0.563, 21.358], [0.759, 0.572, 17.593], [7.478, 7.557, 21.357], [4.627, 9.307, 23.362], [3.48, 0.556, 22.937], [0.463, 2.291, 15.35], [6.066, 5.806, 21.841], [8.974, 10.162, 15.476], [3.481, 7.556, 22.94], [7.436, 9.311, 23.312], [8.874, 8.764, 19.43], [2.229, 4.059, 21.353], [3.503, 0.061, 18.429], [8.731, 7.557, 22.941], [9.88, 2.306, 23.362], [10.2, 0.557, 21.547], [0.83, 5.839, 19.725], [0.43, 4.474, 17.434], [4.627, 2.305, 23.365], [5.26, 3.671, 17.28], [6.146, 1.145, 17.422], [5.212, 5.958, 16.116], [7.437, 5.808, 23.314], [0.941, 9.37, 19.784], [7.19, 5.186, 16.636], [2.229, 7.557, 21.356], [0.816, 9.308, 21.837], [8.732, 0.557, 22.942], [6.847, 7.854, 14.471], [4.518, 9.772, 15.455], [0.247, 7.385, 13.783], [4.857, 3.114, 14.53], [8.628, 1.876, 18.018], [6.941, 2.299, 15.003], [5.669, 5.092, 14.34], [7.416, 0.296, 19.059], [-0.121, 8.395, 17.032], [7.606, 8.736, 17.243], [4.801, 7.697, 15.141], [2.05, 9.292, 16.595], [3.455, 4.944, 15.742], [9.046, 1.55, 14.567], [0.839, 2.421, 19.55], [3.996, 6.24, 13.382]]}, "notes_on_the_results": {"known_limit": "Where our DFT code holds a lanthanide's 4f shell in the core, it uses pslibrary's PAW files with an added f projector. That projector was set by agreement with VASP, so a repeat in VASP isn't wholly independent. "}, "run_times": ["melt and quench of 2 cells with the learned potential PET-MAD, 64 runs (160 atoms): 2,062 to 4,887 s each on 4 vCPUs (AMD EPYC, Intel Xeon).", "r²SCAN relaxation in our DFT code, 120 runs (160 atoms): 135 to 909 s each on 16 vCPUs (AMD EPYC, Intel Xeon).", "HSE06 single point in our DFT code, 3 runs (160 atoms): 547 to 818 s each on 16 vCPUs (AMD EPYC)."]}